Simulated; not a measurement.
{"formula": "Ba2Zn3", "space_group": "Immm", "property": "barrier to an atom's migration", "of": {"atom": "Zn", "mechanism": "vacancy", "path": "the easiest"}, "method": {"name": "r²SCAN in a supercell, on paths from nudged elastic bands in the learned potential PET-MAD", "program": "The DFT code, with UPET 0.3.1 and ASE 3.30 for the paths", "known_error": "For vacancies in eight pure metals in our tests, plain r²SCAN missed measured barriers by 0.12 eV on average."}, "notes": ["The barrier is the least energy, above the lowest form of one isolated vacancy, at which the hops that were found join into an endless path. The energy to make the vacancy, its binding to other defects, and zero-point motion are left out.", "The supercell has 60 atoms and repeats every 12.2 Å, with the crystal's lattice held. The vacancy is neutral, since the crystal is a metal.", "The potential's own figures and the size corrections come from structures that the learned potential PET-MAD relaxed and DFT didn't. The potential was trained on r²SCAN.", "Only hops between Zn's own sites were tried, though in an alloy a path through another element's may be lower.", "Each energy has its own size correction, for the strain between the defect and its periodic copies, which the potential finds in a cell of 240 atoms.", "An element's sites are numbered in the order in which the structure lists them.", "The search follows a limited number of forms and hops, and can miss a lower path.", "Fixed settings of the search for hops, unless a run says otherwise: BFGS relaxes the defect's forms to 0.015 eV/Å or for 150 steps, whichever comes first. Each hop is first relaxed halfway along, in up to 5 of the roomiest ways past the atoms in between. Only hops that may bear on a barrier, and a few more, get a band, by one of those ways. Another way gets one only if its middle lies below that band's top, so a lower way can be missed. A band starts with 5 to 9 images between its ends, and has springs of 1 eV/Å² and the improved tangent. FIRE moves it to 0.3 eV/Å or for 25 steps, and then, with its top image climbing and looser limits for the others, to 0.04 eV/Å or for 80 steps. A band that passes a resting place is split there. A top image that hasn't settled is then moved on its own, by BFGS. A hop is given up if its ends relax to other places, if over 0.12 eV/Å is left on its top image, or if an atom jumps over 2.2 Å between images. In a larger cell BFGS relaxes each form and saddle to 0.01 eV/Å or for 110 steps, with a saddle kept from moving along its unstable mode, or along its band if none is found. It counts as lost there if its fastest atom's distance to one of its 4 nearest neighbours changes by over 0.3 Å. Any band still running 120 minutes into the search is stopped, and so is any relaxation at 180 minutes.", "Fixed settings of the denser bands in PET-MAD: up to 12 hops that still have no saddle, and may decide the easiest path or the barrier that was asked for, get such bands from two starts, and keep the lower. Those have 7 to 35 images between their ends, whatever number the run has set, and springs of 5 eV/Å². FIRE moves them whole for up to 250 steps, and only then do their top images climb, by BFGS. They are given up 220 minutes into the search, and in this potential the search's other two limits on time are 180 minutes longer than usual.", "Fixed settings of DFT's correction of a hop: it takes up to 10 quasi-Newton steps, which start from the potential's force constants and move no atom over 0.2 Å. They end once the next is predicted to change the energy by under 0.02 eV, or 0.06 after the last that is allowed, and that change is added. A saddle whose first forces reach 0.15 eV/Å (rms) is also tested by a step off it, if any step is left."], "caution": "Some of these results are doubtful; see the notes after them.", "structure": {"cell": {"a": 4.5, "b": 6.298, "c": 10.504}, "sites": [["Ba", "4i", 0, 0, 0.3243], ["Zn", "2b", 0, 0.5, 0.5], ["Zn", "4g", 0, 0.1996, 0]], "relaxed_in": "r²SCAN", "starting_structure": "a calculated one from the Alexandria database"}, "values": {"barrier_eV": 0.69, "path_crosses_the_crystal": "along a", "hops_calculated_in_DFT": [{"between": "Zn2 and Zn1", "length_Å": 2.58, "direction": "in the ab plane", "saddle_above_the_lowest_form_eV": 0.69}], "energy_above_the_lowest_form_eV": {"Zn2": 0.0, "Zn1": 0.55}, "neighbours_of_the_moving_atom": {"at_the_limiting_saddle": "1 Zn at 2.47 Å, 2 more Zn at 2.94 to 3.28 Å and 5 Ba at 3.44 to 3.96 Å", "nearest_other_atom_there": "Ba at 4.16 Å", "nearest_Zn_there_had_they_not_moved": "2.08 Å", "nearest_Zn_when_it_is_on_its_lattice_site": "4 at 2.58 Å"}, "size_correction_in_the_barrier_eV": -0.01, "by_the_learned_potential_alone": {"barrier_eV": 0.51, "energies_along_the_limiting_hop_without_size_correction_eV": [0.0, 0.06, 0.16, 0.31, 0.45, 0.52, 0.46], "limiting_hop_bows_by_Å": 0.1}}, "ground_state": {"method": "r²SCAN", "program": "dft", "energy_above_hull_meV_per_atom": 0, "magnetic_order": "none"}, "notes_on_the_results": {"notes": ["In PET-MAD the perfect supercell is slightly unstable: relaxed from small random shifts, its atoms end up to 0.36 Å from their sites, and its energy falls by 3.3 meV per atom, or 0.20 eV in all. The hops are those of the distorted supercell, with one of each kind standing for the rest.", "As the potential relaxes it, without DFT, the vacancy is lowest at Zn2. It is 0.45 eV higher at Zn1.", "On the potential's vacancy and saddle, r²SCAN found forces of 0.10 eV/Å (rms). Relaxing them in r²SCAN moved atoms by up to 0.16 Å. That took 2 steps for the vacancy and 2 steps for the saddle.", "Of 7 candidate hops, the potential has a finished band for 5. With no correction for the cell's size, it has the limiting hop's top at 0.52 eV. The lowest hops that this calculation left to the potential are one from Zn2 to Zn2, of 2.51 Å along b, with its top at 0.03 eV; one from Zn2 to Zn2, of 3.78 Å along b, at 0.85 eV; one from Zn2 to Zn2, of 5.75 Å, at 1.21 eV by a path that bows 2.4 Å. Those with no finished band include one from Zn1 to Zn1, of 6.30 Å along b, whose roughly relaxed middle lies at 1.27 eV.", "By the potential alone, on structures that it relaxed and with its size corrections, joining hops into one network in the ab plane takes 0.40 eV more than its own easiest path. The search tries no hop longer than 6.3 Å, and that network's highest hop is nearly that long, so it may have missed a lower path. As the potential relaxes it, the path of that network's highest hop bows 2.6 Å, so there may be other ways between its ends, which weren't followed.", "Joining hops into one network in all three directions takes 1.58 eV without a size correction, by a calculation that rests partly on structures which only the potential relaxed. The search tries no hop longer than 6.3 Å, and the 1.58 eV hop is nearly that long, so it may have missed a lower path. As the potential relaxes it, the path of the 1.58 eV hop bows 2.4 Å, so there may be other ways between its ends, which weren't followed.", "In the supercell the potential has 0.52 eV for the saddle that limits its own easiest path, and on the same structures, with no atom moved, a second potential, PET-OMat, has 0.41 eV."]}, "run_times": {"this_property": ["The learned potential PET-MAD, relaxations and nudged elastic bands for a vacancy's hops, then single points of the smaller cell in PET-OMat (59 atoms, at least 5 paths, minima and saddles relaxed again with 239 atoms): 21 min on 16 vCPUs (AMD EPYC).", "The learned potential PET-MAD, finite-difference Hessian to precondition DFT's steps, 3 runs (59 atoms): 34 to 47 s each on 4 vCPUs, summing to 1.9 min.", "r²SCAN single point, 9 runs (59 atoms, 36 k-points): 78 s to 1.9 min each on 16 vCPUs (AMD EPYC), summing to 15 min.", "Together these used 9.5 vCPU-hours."]}}